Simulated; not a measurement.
{"formula": "NiV2S4", "space_group": "Fd-3m", "property": "magnetic moments under pressure", "method": {"name": "r²SCAN, from cells of slightly less and more volume with the shape and atoms relaxed, at 0 K", "program": "dft", "known_error": "In our tests of r²SCAN on three strongly magnetic metals, the net moment's fall with pressure was within 12% of the measured one in two of them, but three times too small in YFe₂, and in 29 crystals whose d ln m/d ln V was 1 or more, another meta-GGA found no magnetic order in half, and typically differed by a factor of two in the rest."}, "notes": ["The remaining notes are on the crystal's structure and ground state.", "Without a U, r²SCAN can turn an insulating sulfide or selenide with moments into a metal, as r²SCAN did GaV₄S₈ in our tests, though most such metals had no gap in HSE06 either.", "r²SCAN can give a metal moments that are too large, or that the real one lacks, and can choose the wrong order."], "caution": "Some of these results are doubtful; see the notes after them.", "structure": {"origin_choice": 2, "cell": {"a": 9.775}, "sites": [["Ni", "8a", 0.125, 0.125, 0.125], ["V", "16d", 0.5, 0.5, 0.5], ["S", "32e", 0.254, 0.254, 0.254]], "relaxed_in": "r²SCAN", "starting_structure": "a calculated one from the Alexandria database"}, "values": {"log_moment_slope_with_log_volume": 2.16, "hydrostatic_bulk_modulus_GPa": 84.9}, "ground_state": {"method": "r²SCAN", "program": "dft", "energy_above_hull_meV_per_atom": 35, "magnetic_order": "ferrimagnetic"}, "notes_on_the_results": {"notes": ["With 2% less and more volume (steps of 0.02 in ln V), and the shape and atoms relaxed, in the same magnetic order, the pressure changes by +1.75 and −1.65 GPa, which is a bulk modulus of 84.9 GPa.", "The integral of the spin density's size, which is 0.74 μB per atom, changes by −4.55% when squeezed and by +4.08% when stretched, so d ln m/d ln V is 2.16. The net moment changes by +0.024 and −0.008 μB per formula unit.", "Its elastic constants didn't settle whether the structure is mechanically stable, and these results are for it with its symmetry kept.", "The remaining notes are on the crystal's structure and ground state.", "Another structure of this formula, one from the Materials Project in space group C2/m, lies 26 meV per atom below the crystal."]}, "run_times": {"this_property": ["r²SCAN relaxation in a fixed cell, 3 runs (14 atoms, 7×7×7 k-mesh, spin-polarised): from 12 s (2 steps) to 22 s (3 steps) on 16 vCPUs (Intel Xeon), summing to 47 s."]}}